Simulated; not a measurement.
{"material": "ZrO2 with Al on 12.5% of the cation sites, Ti on 6.25% of the cation sites and compensating vacancies on 3.12% of the O sites, stress-free", "wanted": "its permittivity, stiffness and piezoelectric constants", "series": ["Fluorite oxides with 4 Al on cation sites, 2 Ti on cation sites and 2 anion vacancies, in a cell of 32 formula units, stress-free: the host changes", "ZrO2 with 4 Al on cation sites, 2 X on cation sites and 2 anion vacancies, in a cell of 32 formula units, stress-free: the element X changes", "ZrO2 with 2n Al on cation sites, n Ti on cation sites and n anion vacancies, in a cell of 32 formula units, stress-free: the number n changes", "ZrO2 with 4 X on cation sites, 2 Ti on cation sites and 2 anion vacancies, in a cell of 32 formula units, stress-free: the element X changes"], "method": "Plane-wave PAW DFT in our DFT code, at 0 K, in a neutral periodic cell of 32 formula units, Zr26Al4Ti2O62, with a smooth cutoff centred at 570 eV (510 in HSE06). Structures were searched with the learned potential PET-MAD, and relaxed on the forces of r²SCAN+rVV10. The cations are in one fixed quasi-random arrangement. Vacancies and guest anions are on the lowest sites that a search of each stress-free phase found. The search for the tetragonal phase leans against forms in which Hf and Zr lose their eighth bond, so such a form can lie lower. The cell's edges are relaxed and its angles held, but for the monoclinic one. Values in r²SCAN, PBEsol, LDA and HSE06 are each relaxed again in that functional, on its own lattice. Gaps are between the last filled and the first empty level on four k-points that include Γ, after a search for lower electronic states. Optical permittivities and Born charges are by perturbation theory, on k-points that our DFT code refines. The ions' harmonic response, the stiffness and the Berry phases are by finite differences on the k-point (¼, ¼, ¼), and in HSE06 on those four points.", "definitions": "Permittivities are relative and at fixed strain, stiffnesses are at fixed field, and piezoelectric constants are the proper ones. All are those of one domain, with no part from moving walls, hopping defects or a change of phase. Axes 1, 2 and 3 are x, y and z, which lie along or near each cell's a, b and c. In the polar phase a is the long axis, and c points along the polarisation as counted from the fluorite structure. The tetragonal phase has a cell like the fluorite's, and its fourfold axis is that of its largest shift, which is usually a. d33f is along c, with the plane across it clamped. A mean is a third of the trace. The effective polar frequency is that at which one vibration with all the Born charges' strength would give the ions' part of the permittivity. The shifts are means along axis 3, for a field or a strain along it, and linearity is tested only there. Coordinations are Hoppe's effective ones.", "known_errors": ["Mean errors of r²SCAN+rVV10 against measurements at room temperature, with marks that were set beforehand: monoclinic and polar fluorites' static permittivity, 17% on 4 values (mark 25%); bulk yttria-stabilised zirconia's static permittivity, 21% on 4 values (mark 20%) and 44% on 1 change with doping, which misses; doped tetragonal and cubic films' static permittivity, 41% on 6 values (mark 25%), which misses; yttria-stabilised zirconia's optical permittivity, 9% on 1 value (mark 10%).", "For HfO2 and its alloys alone, the sizes were off by these amounts: static permittivity −31 to +145% (8 values).", "For ZrO2 and its alloys alone, the sizes were off by these amounts: static permittivity −11 to +27% (6 values); optical permittivity +9% (1 value).", "Laboratories differ by up to about half on these permittivities. Stiffnesses, piezoelectric constants, strained films and uncompensated vacancies weren't checked against measurements.", "Against denser k-meshes, in one or two doped cells, the semilocal permittivities, stiffnesses and e33 moved by 0.2% at most, and the shears' e by under 2%, but the one k-point splits tetragonal HfO2's two equal principal values by up to 6%.", "In 16 polar cells VASP, along our DFT code's patterns of shifts, differed on average by 2.9% in the ions' part of ε33, 3.7% in e33 and 0.6% in C33.", "In 3 doped hafnias, the standard deviation between two or three quasi-random arrangements was 0 to 2% in the monoclinic phase's mean static permittivity, 1 to 5% in the polar one's, 18 to 39% in the tetragonal one's and 7 to 43% in e33.", "In 5 doped zirconias, the standard deviation between two or three quasi-random arrangements was 0 to 1% in the monoclinic phase's mean static permittivity, 1 to 10% in the polar one's, 2 to 7% in the tetragonal one's and 3 to 32% in e33."], "doubts": ["Some of these results are doubtful; see the notes after them."], "phases": {"polar orthorhombic (Pca2₁)": {"mean_static_permittivity": {"r²SCAN+rVV10": 24.8, "r²SCAN": 25.5, "PBEsol": 26.6, "LDA": 25.8, "HSE06": 25.3}, "static_permittivity_11_22_33": {"r²SCAN+rVV10": [20.4, 26.2, 27.7], "r²SCAN": [20.9, 27.0, 28.5], "PBEsol": [21.7, 28.5, 29.6], "LDA": [20.7, 27.4, 29.2], "HSE06": [21.0, 26.4, 28.4]}, "mean_optical_permittivity": {"r²SCAN+rVV10": 4.85, "r²SCAN": 4.81, "PBEsol": 5.29, "LDA": 5.3, "HSE06": 4.46}, "e33_C_per_m2": {"r²SCAN+rVV10": -1.85, "r²SCAN": -1.81, "PBEsol": -1.89, "LDA": -2.08, "HSE06": -2.0}, "e31_C_per_m2": {"r²SCAN+rVV10": -1.45, "r²SCAN": -1.69, "PBEsol": -1.48, "LDA": -1.19, "HSE06": -2.1}, "e32_C_per_m2": {"r²SCAN+rVV10": -1.38, "r²SCAN": -1.35, "PBEsol": -1.19, "LDA": -1.36, "HSE06": -1.43}, "e15_C_per_m2": {"r²SCAN+rVV10": -0.25, "r²SCAN": -0.3, "PBEsol": -0.29, "LDA": -0.17, "HSE06": -0.24}, "e24_C_per_m2": {"r²SCAN+rVV10": 0.37, "r²SCAN": 0.37, "PBEsol": 0.4, "LDA": 0.51, "HSE06": 0.36}, "d33_pm_per_V": {"r²SCAN+rVV10": -4.6, "r²SCAN": -4.7, "PBEsol": -5.2, "LDA": -5.4, "HSE06": -21.4}, "d31_pm_per_V": {"r²SCAN+rVV10": -3.9, "r²SCAN": -5.9, "PBEsol": -4.6, "LDA": -1.8, "HSE06": -22.6}, "d32_pm_per_V": {"r²SCAN+rVV10": -1.3, "r²SCAN": -0.8, "PBEsol": -0.4, "LDA": -1.7, "HSE06": -1.7}, "d15_pm_per_V": {"r²SCAN+rVV10": -5.9, "r²SCAN": -8.8, "PBEsol": -7.6, "LDA": -3.5, "HSE06": -193.9}, "d24_pm_per_V": {"r²SCAN+rVV10": 5.1, "r²SCAN": 5.1, "PBEsol": 6.0, "LDA": 7.8, "HSE06": 104.4}, "d33f_pm_per_V": {"r²SCAN+rVV10": -5.91, "r²SCAN": -6.06, "PBEsol": -6.39, "LDA": -6.43, "HSE06": -9.07}, "C11_C22_C33_GPa": {"r²SCAN+rVV10": [267, 339, 320], "r²SCAN": [240, 329, 307], "PBEsol": [255, 311, 306], "LDA": [287, 322, 326], "HSE06": [188, 313, 282]}, "C23_C13_C12_GPa": {"r²SCAN+rVV10": [116, 68, 116], "r²SCAN": [111, 51, 103], "PBEsol": [109, 65, 110], "LDA": [112, 83, 118], "HSE06": [91, 10, 72]}, "C44_C55_C66_GPa": {"r²SCAN+rVV10": [69, 48, 80], "r²SCAN": [68, 39, 75], "PBEsol": [63, 44, 72], "LDA": [67, 54, 78], "HSE06": [70, 9, 73]}, "Hill_bulk_and_shear_moduli_GPa": {"r²SCAN+rVV10": [167, 77], "r²SCAN": [153, 71], "PBEsol": [158, 71], "LDA": [172, 78], "HSE06": [79, 38]}, "gap_eV": {"r²SCAN+rVV10": 3.21, "r²SCAN": 3.26, "PBEsol": 2.83, "LDA": 2.8, "HSE06": 4.67}, "lattice_constants_A": {"r²SCAN+rVV10": [5.255, 4.993, 5.072], "r²SCAN": [5.28, 5.002, 5.09], "PBEsol": [5.241, 4.987, 5.061], "LDA": [5.183, 4.953, 5.016], "HSE06": [5.279, 4.987, 5.084]}, "what_explains_them_in_r²SCAN+rVV10": {"volume_per_cation_site_A3": 33.27, "density_g_per_cm3": 5.564, "by_element": {"Al": {"coordination": 4.8, "bond_A": 1.867, "bader_charge_e": 2.59, "mean_born_charge_e": 3.35, "shift_against_O_pm_per_MV_per_cm": 0.46, "shift_against_O_pm_per_percent_of_strain": -0.89}, "Zr": {"coordination": 6.3, "bond_A": 2.125, "bader_charge_e": 2.68, "mean_born_charge_e": 5.28, "shift_against_O_pm_per_MV_per_cm": 1.03, "shift_against_O_pm_per_percent_of_strain": -1.12}, "Ti": {"coordination": 4.8, "bond_A": 1.936, "bader_charge_e": 2.34, "mean_born_charge_e": 5.14, "shift_against_O_pm_per_MV_per_cm": 1.16, "shift_against_O_pm_per_percent_of_strain": -2.99}, "O": {"coordination": 3.0, "bond_A": 2.069, "bader_charge_e": -1.37, "mean_born_charge_e": -2.6}}, "largest_shear_stress_that_the_held_shape_leaves_GPa": 1.6, "anions'_mean_polar_shift_A": 0.156, "vacancies'_and_guest_anions'_sites": [{"what": "anion vacancy", "bonded_sites": ["Al", "Al", "Zr"], "nearest_dopant_A": 2.1, "nearest_vacancy_A": 2.5}, {"what": "anion vacancy", "bonded_sites": ["Al", "Al", "Zr", "Zr"], "nearest_dopant_A": 2.1, "nearest_vacancy_A": 2.5}], "effective_polar_frequency_per_cm": 304, "ions'_part_of_the_permittivity_33": {"linear": 22.9, "between fields of ±1 MV/cm": 23.0}, "with_the_ions_clamped": {"e33_C_per_m2": 0.46, "C33_GPa": 415}, "ions'_part_of_e33_C_per_m2": {"linear": -2.31, "between strains of ±0.5%": -2.31}}}, "tetragonal (P4₂/nmc)": {"mean_static_permittivity": {"r²SCAN+rVV10": 32.3, "r²SCAN": 30.1, "PBEsol": 41.2, "LDA": 33.4, "HSE06": 28.5}, "static_permittivity's_principal_values": {"r²SCAN+rVV10": [20.1, 36.9, 39.7], "r²SCAN": [18.9, 33.1, 38.4], "PBEsol": [21.7, 41.6, 60.3], "LDA": [22.5, 37.2, 40.5], "HSE06": [18.5, 30.8, 36.3]}, "mean_optical_permittivity": {"r²SCAN+rVV10": 4.83, "r²SCAN": 4.77, "PBEsol": 5.26, "LDA": 5.28, "HSE06": 4.44}, "Hill_bulk_and_shear_moduli_GPa": {"r²SCAN+rVV10": [139, 47]}, "gap_eV": {"r²SCAN+rVV10": 3.54, "r²SCAN": 3.66, "PBEsol": 3.2, "LDA": 3.17, "HSE06": 5.07}, "lattice_constants_A": {"r²SCAN+rVV10": [5.206, 5.055, 5.037], "r²SCAN": [5.245, 5.069, 5.052], "PBEsol": [5.189, 5.049, 5.028], "LDA": [5.122, 5.009, 4.989], "HSE06": [5.237, 5.057, 5.04]}, "share_of_Hf_and_Zr_with_eight_bonds_of_those_that_vacancies_allow": {"r²SCAN+rVV10": 0.77, "r²SCAN": 0.67, "PBEsol": 0.72, "LDA": 0.82, "HSE06": 0.62}, "what_explains_them_in_r²SCAN+rVV10": {"volume_per_cation_site_A3": 33.14, "density_g_per_cm3": 5.586, "by_element": {"Al": {"coordination": 4.4, "bond_A": 1.823, "bader_charge_e": 2.59, "mean_born_charge_e": 3.19, "shift_against_O_pm_per_MV_per_cm": 0.71}, "Zr": {"coordination": 6.4, "bond_A": 2.137, "bader_charge_e": 2.69, "mean_born_charge_e": 5.28, "shift_against_O_pm_per_MV_per_cm": 1.39}, "Ti": {"coordination": 4.6, "bond_A": 1.909, "bader_charge_e": 2.32, "mean_born_charge_e": 4.93, "shift_against_O_pm_per_MV_per_cm": 1.87}, "O": {"coordination": 2.9, "bond_A": 2.067, "bader_charge_e": -1.37, "mean_born_charge_e": -2.58}}, "largest_shear_stress_that_the_held_shape_leaves_GPa": 0.4, "anions'_mean_tetragonal_shift_along_a_b_c_A": [0.33, 0.0, 0.03], "vacancies'_and_guest_anions'_sites": [{"what": "anion vacancy", "bonded_sites": ["Ti", "Ti", "Zr", "Zr"], "nearest_dopant_A": 2.1, "nearest_vacancy_A": 5.7}, {"what": "anion vacancy", "bonded_sites": ["Al", "Al", "Zr", "Zr"], "nearest_dopant_A": 2.1, "nearest_vacancy_A": 5.7}], "effective_polar_frequency_per_cm": 256, "ions'_part_of_the_permittivity_33": {"linear": 32.8, "between fields of ±1 MV/cm": 33.1}}}, "monoclinic (P2₁/c)": {"mean_static_permittivity": {"r²SCAN+rVV10": 20.2, "r²SCAN": 20.5, "PBEsol": 20.2, "LDA": 19.2, "HSE06": 19.9}, "static_permittivity's_principal_values": {"r²SCAN+rVV10": [16.8, 19.9, 23.9], "r²SCAN": [16.9, 20.2, 24.5], "PBEsol": [17.1, 20.5, 23.1], "LDA": [16.3, 19.6, 21.8], "HSE06": [16.5, 19.4, 23.8]}, "mean_optical_permittivity": {"r²SCAN+rVV10": 4.68, "r²SCAN": 4.65, "PBEsol": 5.08, "LDA": 5.09, "HSE06": 4.33}, "Hill_bulk_and_shear_moduli_GPa": {"r²SCAN+rVV10": [181, 74]}, "gap_eV": {"r²SCAN+rVV10": 3.31, "r²SCAN": 3.36, "PBEsol": 2.92, "LDA": 2.86, "HSE06": 4.81}, "lattice_constants_A": {"r²SCAN+rVV10": [5.303, 5.101, 5.129], "r²SCAN": [5.321, 5.116, 5.141], "PBEsol": [5.284, 5.093, 5.138], "LDA": [5.229, 5.048, 5.104], "HSE06": [5.307, 5.109, 5.127]}, "what_explains_them_in_r²SCAN+rVV10": {"angles_deg": [90.0, 90.0, 99.3], "volume_per_cation_site_A3": 34.23, "density_g_per_cm3": 5.408, "by_element": {"Al": {"coordination": 5.1, "bond_A": 1.896, "bader_charge_e": 2.59, "mean_born_charge_e": 3.36, "shift_against_O_pm_per_MV_per_cm": 0.47}, "Zr": {"coordination": 6.4, "bond_A": 2.124, "bader_charge_e": 2.68, "mean_born_charge_e": 5.21, "shift_against_O_pm_per_MV_per_cm": 0.63}, "Ti": {"coordination": 4.9, "bond_A": 1.925, "bader_charge_e": 2.31, "mean_born_charge_e": 4.73, "shift_against_O_pm_per_MV_per_cm": 0.8}, "O": {"coordination": 3.1, "bond_A": 2.075, "bader_charge_e": -1.36, "mean_born_charge_e": -2.56}}, "largest_shear_stress_that_the_held_shape_leaves_GPa": 0.4, "vacancies'_and_guest_anions'_sites": [{"what": "anion vacancy", "bonded_sites": ["Al", "Ti", "Zr"], "nearest_dopant_A": 2.0, "nearest_vacancy_A": 2.8}, {"what": "anion vacancy", "bonded_sites": ["Al", "Ti", "Zr"], "nearest_dopant_A": 2.1, "nearest_vacancy_A": 2.8}], "effective_polar_frequency_per_cm": 337, "ions'_part_of_the_permittivity_33": {"linear": 15.7, "between fields of ±1 MV/cm": 15.8}}}}, "changes": {"from": "ZrO2, stress-free", "the polar phase's mean static permittivity": {"r²SCAN+rVV10": -0.2, "r²SCAN": -0.3, "PBEsol": 0.2, "LDA": 1.3, "HSE06": 0.5, "methods_agree_on_the_sign": "no"}, "the polar phase's e33, in C/m²": {"r²SCAN+rVV10": -0.19, "r²SCAN": -0.33, "PBEsol": -0.33, "LDA": -0.3, "HSE06": -0.59, "methods_agree_on_the_sign": "yes"}, "the polar phase's d33 with its plane clamped, in pm/V": {"r²SCAN+rVV10": -1.48, "r²SCAN": -2.16, "PBEsol": -2.1, "LDA": -1.67, "HSE06": -5.51, "methods_agree_on_the_sign": "yes"}, "the tetragonal phase's mean static permittivity": {"r²SCAN+rVV10": -16.4, "r²SCAN": -26.7, "PBEsol": -10.3, "LDA": -6.8, "HSE06": -23.8, "methods_agree_on_the_sign": "yes"}, "the monoclinic phase's mean static permittivity": {"r²SCAN+rVV10": 0.4, "r²SCAN": 0.4, "PBEsol": -0.4, "LDA": -0.3, "HSE06": 0.7, "methods_agree_on_the_sign": "no"}}, "r²SCAN+rVV10_structure_of_the_polar_phase": {"cell_A": [[10.51, 0.0, 0.0], [0.0, 9.987, 0.0], [0.0, 0.0, 10.143]], "fractional_positions": {"Al": "0.9658 0.0065 0.9925; 0.5009 0.5133 0.4433; 0.5357 0.2298 0.2344; 0.2376 0.4881 0.7887", "Zr": "0.9763 0.9993 0.5121; 0.0134 0.7695 0.7718; 0.0173 0.7716 0.2535; 0.9802 0.5009 0.0036; 0.9992 0.5062 0.5007; 0.0118 0.2584 0.7556; 0.0143 0.2530 0.2499; 0.7565 0.9866 0.7537; 0.7702 0.9951 0.2391; 0.7266 0.7271 0.9628; 0.7331 0.7617 0.4967; 0.7693 0.4898 0.2611; 0.7358 0.2635 0.0053; 0.7341 0.2660 0.5005; 0.4983 0.9810 0.9883; 0.4880 0.9987 0.4991; 0.5281 0.7632 0.2395; 0.4788 0.4691 0.0351; 0.5219 0.2596 0.7620; 0.2656 0.9923 0.7655; 0.2797 0.0031 0.2471; 0.2358 0.7544 0.0092; 0.2267 0.7815 0.5059; 0.2642 0.4879 0.2645; 0.2266 0.2483 0.0064; 0.2349 0.2585 0.5028", "Ti": "0.7762 0.4948 0.7333; 0.4969 0.7211 0.7159", "O": "0.8558 0.8687 0.8887; 0.8806 0.8559 0.6340; 0.8634 0.8612 0.3796; 0.9232 0.8925 0.1332; 0.8966 0.6159 0.8443; 0.8178 0.5957 0.5789; 0.9334 0.5999 0.3351; 0.8131 0.5965 0.0865; 0.8510 0.3676 0.8675; 0.9024 0.3759 0.6273; 0.8724 0.3574 0.3784; 0.8873 0.3603 0.1243; 0.9283 0.0948 0.8304; 0.8153 0.1007 0.5867; 0.9291 0.0961 0.3358; 0.8234 0.0990 0.0694; 0.6044 0.8703 0.8542; 0.6312 0.8926 0.6123; 0.6171 0.9033 0.3630; 0.6584 0.8737 0.1084; 0.6541 0.6309 0.7914; 0.5435 0.6518 0.5470; 0.6847 0.6611 0.3236; 0.5636 0.6460 0.0584; 0.5971 0.3828 0.9017; 0.6542 0.3858 0.6560; 0.6267 0.4111 0.3975; 0.6331 0.3769 0.1489; 0.6706 0.1494 0.8371; 0.5646 0.1691 0.5805; 0.6822 0.1675 0.3227; 0.5747 0.1405 0.0850; 0.3552 0.8494 0.8775; 0.3813 0.8523 0.6261; 0.3687 0.8639 0.3754; 0.4047 0.8596 0.1209; 0.3822 0.5950 0.7426; 0.4411 0.5887 0.2969; 0.3123 0.5783 0.0765; 0.3523 0.3733 0.8783; 0.3629 0.4086 0.4508; 0.3925 0.3371 0.1672; 0.4306 0.0943 0.8271; 0.3220 0.0992 0.5853; 0.4375 0.1151 0.3310; 0.3236 0.0862 0.0662; 0.1025 0.8984 0.9046; 0.1274 0.9055 0.6440; 0.1159 0.9017 0.3938; 0.1697 0.8655 0.1579; 0.1581 0.6413 0.8465; 0.0809 0.6633 0.5957; 0.1861 0.6493 0.3559; 0.0660 0.6525 0.0931; 0.1027 0.3921 0.8836; 0.1724 0.3999 0.6454; 0.1156 0.3896 0.3820; 0.1381 0.3868 0.1331; 0.1796 0.1604 0.8270; 0.0662 0.1693 0.5750; 0.1860 0.1633 0.3243; 0.0672 0.1404 0.0749"}}, "notes_on_the_results": {"doubts": ["In HSE06 the polar cell lies 26% of the way from the pure phase to the monoclinic phase, so its piezoelectric constants can be far from an undistorted one's.", "The polar phase's softest strain has a modulus of 44 GPa in r²SCAN+rVV10, 35 GPa in r²SCAN, 40 GPa in PBEsol, 52 GPa in LDA and 1 GPa in HSE06, so the constants d that involve it are uncertain.", "In r²SCAN+rVV10, r²SCAN, PBEsol and HSE06 the tetragonal cell has distorted with the cell's own period, and only 62 to 77% of the Hf and Zr that could have eight bonds keep them. That can halve its permittivity."]}, "run_times": ["one phase's search with PET-MAD, and its r²SCAN+rVV10 relaxations in our DFT code, 6 runs (94 atoms): 920 to 5,406 s each on 8 vCPUs (AMD EPYC).", "r²SCAN+rVV10 relaxations and responses to fields and strains, for 3 phases, in our DFT code (94 atoms): 3,378 s on 16 vCPUs (AMD EPYC).", "the phases relaxed again in r²SCAN, in our DFT code, with steps from PET-MAD (94 atoms): 168 s on 8 vCPUs (AMD EPYC).", "r²SCAN relaxations and responses to fields and strains, for 3 phases, in our DFT code (94 atoms): 1,805 s on 16 vCPUs (AMD EPYC).", "the phases relaxed again in PBEsol, in our DFT code, with steps from PET-MAD (94 atoms): 168 s on 8 vCPUs (AMD EPYC).", "PBEsol relaxations and responses to fields and strains, for 3 phases, in our DFT code (94 atoms): 1,320 s on 16 vCPUs (Intel Xeon).", "the phases relaxed again in LDA, in our DFT code, with steps from PET-MAD (94 atoms): 146 s on 8 vCPUs (AMD EPYC).", "LDA relaxations and responses to fields and strains, for 3 phases, in our DFT code (94 atoms): 1,441 s on 16 vCPUs (Intel Xeon).", "HSE06 relaxations and responses to fields and strains, for 3 phases, in our DFT code (94 atoms): 389 s on one H200."]}